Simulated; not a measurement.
{"formula": "Ca3Fe2TiO8", "space_group": "P2_1", "property": "relaxed structure and formation energy", "method": {"name": "r²SCAN+U (U = 2.5 eV on Fe and 1.4 eV on Ti)", "program": "dft", "known_error": "On oxides and halides with a U in our tests, it missed measured formation enthalpies by 0.03 eV per atom and volumes by 1% on average. Its competing phases and elements may have used any of our builds. Put on one zero, their energies agreed within 0.13 meV per atom in nine of ten, but about one magnetic run in fifty ended in another state."}, "notes": ["A learned potential took the relaxation's first steps, and DFT finished it. No distortion of lower symmetry was looked for, except any that an order of spins or orbitals brings, so the crystal may be unstable against one.", "The hull is built from a list of measured and predicted phases of these elements, in the same method. Most of those were relaxed by a learned potential and then loosely by DFT, which in a few left the potential's cell as it was.", "The energies of the metals with a U, and of O₂, F₂ and Cl₂, each have a shift that is fitted to measured formation enthalpies.", "A label such as Ca1 counts that element's sites, in the structure's order.", "The formation energy is relative to fcc Ca, Fe's fitted energy, Ti's fitted energy and O₂'s fitted energy.", "Our list of phases has no other structure of this formula, so none was compared.", "The relaxed crystal is itself among the listed phases, one from the Materials Project.", "Its gap is called direct or indirect in the zone of the magnetic cell, which is twice as large as the crystal's primitive cell and folds its bands.", "In our tests on oxides, the gap in r²SCAN with a U missed measured ones by 0.5 eV on average, and was about as often too wide as too narrow.", "r²SCAN+U can choose the wrong magnetic order, or give one to a crystal that really has none."], "caution": "Some of these results are doubtful; see the notes after them.", "values": {"formation_energy_eV_per_atom": -2.801, "energy_above_hull_meV_per_atom": 9, "band_gap_eV": 2.56, "gap_is_direct": false, "least_direct_gap_eV": 2.57, "density_g_per_cm3": 4.02, "volume_Å3_per_atom": 12.03, "magnetic_order": "antiferromagnetic", "kind_of_order_is_decided_in_this_method": true, "net_moment_μB_per_formula_unit": 0.0, "dimensions_of_bonding": 3, "is_polar": true, "nearest_neighbours_Å": {"Fe–O": 1.85, "Ti–O": 1.86, "Ca–O": 2.28}, "neighbours": {"Ca1 and Ca2": "7 O (6 at 2.28 to 2.46 and 1 at 2.86 to 2.88 Å) [1 more O at 3.12 to 3.13 Å]", "Ca3": "10 O (6 at 2.40 to 2.53 and 4 at 2.84 to 3.15 Å) [2 more O at 3.28 Å]", "Fe1": "6 O at 1.98 to 2.10 Å [FeO₆ octahedron, angles 86 to 93°]", "Fe2": "4 O (2 at 1.85 and 2 at 1.91 Å) [FeO₄ tetrahedron, angles 105 to 122°]", "Ti": "6 O at 1.86 to 2.20 Å [TiO₆ octahedron, uneven bonds, angles 83 to 95°]", "O1 and O2": "1 Ti at 1.99 Å, 1 Fe at 2.03 Å (Ti–O–Fe 162°) and 4 Ca (3 at 2.42 to 2.53 and 1 at 2.86 to 2.88 Å)", "O3": "1 Fe at 1.85 Å, 1 Ti at 2.20 Å and 2 Ca at 2.28 and 2.45 Å", "O4": "2 Fe at 1.85 and 2.10 Å and 2 Ca at 2.29 and 2.45 Å", "O5": "1 Ti at 1.86 Å, 1 Fe at 2.00 Å (Ti–O–Fe 153°) and 4 Ca (2 at 2.40 to 2.52 and 2 at 3.08 to 3.15 Å)", "O6": "2 Fe at 1.91 Å (127° apart) and 2 Ca at 2.35 Å", "O7 and O8": "1 Ti at 1.91 to 1.92 Å, 1 Fe at 1.98 to 2.00 Å (Ti–O–Fe 153 to 154°) and 3 Ca (2 at 2.30 to 2.46 and 1 at 2.84 to 2.85 Å)"}, "shortest_distances_of_other_pairs_Å": {"Ca–Fe": 3.01, "Ca–Ti": 3.07, "Fe–Fe": 3.43, "Ca–Ca": 3.51, "Fe–Ti": 3.75}, "lowest_mixture_of_other_formulas": [{"formula": "Ca2Fe2O5", "space_group": "Pnma", "share_of_atoms": 0.643, "formation_energy_eV_per_atom": -2.452, "structure_is_from": "the Materials Project"}, {"formula": "CaTiO3", "space_group": "Pnma", "share_of_atoms": 0.357, "formation_energy_eV_per_atom": -3.455, "structure_is_from": "the Materials Project"}], "energy_above_that_mixture_meV_per_atom": 9}, "structure": {"cell": {"a": 5.52, "b": 5.467, "c": 11.162, "beta": 90.06}, "sites": [["Ca", "2a", 0.2268, -0.0006, 0.1864], ["Ca", "2a", 0.2272, 0, 0.8137], ["Ca", "2a", 0.2287, 0.0655, 0.4993], ["Fe", "2a", 0.2564, 0.531, 0.3283], ["Fe", "2a", 0.3129, 0.4767, 0.9995], ["Ti", "2a", 0.2654, 0.5305, 0.6641], ["O", "2a", 0.0196, 0.8103, 0.3534], ["O", "2a", 0.0295, 0.8042, 0.6457], ["O", "2a", 0.1725, 0.5631, 0.8548], ["O", "2a", 0.1739, 0.5617, 0.1447], ["O", "2a", 0.3394, 0.5133, 0.5022], ["O", "2a", 0.3766, 0.1324, 0.0002], ["O", "2a", 0.4694, 0.2596, 0.7043], ["O", "2a", 0.4767, 0.2526, 0.2968]], "relaxed_in": "r²SCAN+U (U = 2.5 eV on Fe and 1.4 eV on Ti)", "before_relaxation": {"source": "a calculated one from the Materials Project", "space_group": "P2_1", "cell": {"a": 5.571, "b": 5.506, "c": 11.337, "beta": 90.04}, "sites": [["Ca", "2a", 0.2263, 0, 0.187], ["Ca", "2a", 0.2271, 0.0002, 0.8135], ["Ca", "2a", 0.2301, 0.0515, 0.5002], ["Fe", "2a", 0.2561, 0.5286, 0.3286], ["Fe", "2a", 0.3126, 0.476, 0.9991], ["Ti", "2a", 0.2654, 0.5284, 0.6629], ["O", "2a", 0.0178, 0.8072, 0.3536], ["O", "2a", 0.0241, 0.8006, 0.6463], ["O", "2a", 0.1738, 0.5608, 0.8546], ["O", "2a", 0.1736, 0.5634, 0.1444], ["O", "2a", 0.3385, 0.52, 0.5022], ["O", "2a", 0.3691, 0.1243, 0.0003], ["O", "2a", 0.4712, 0.2618, 0.7022], ["O", "2a", 0.4816, 0.2559, 0.2971]]}}, "notes_on_the_results": {"notes": ["Through their 7 O, Ca1 and Ca2 each share faces with 1 Ca, 1 Fe and 1 Ti, edges with 2 Ca, 1 Fe and 1 Ti, and corners with 6 Ca and 4 Fe. Through its 10 O, Ca3 shares faces with 4 Ca, 2 Fe and 2 Ti, edges with 2 Ca, 2 Fe and 2 Ti, and corners with 10 Ca. Through its 6 O, Fe1 shares faces with 4 Ca, edges with 4 Ca, and corners with 1 Fe (Fe–O–Fe 138°) and 5 Ti. Through its 4 O, Fe2 shares corners with 8 Ca, 3 Fe (Fe–O–Fe 127 to 138°) and 1 Ti. Through its 6 O, Ti shares faces with 4 Ca, edges with 4 Ca, and corners with 6 Fe.", "In rougher runs, whose k-points may differ, another magnetic order lies only 2.7 meV per Fe above the one that is given, and has a gap in r²SCAN+U that is about 0.4 eV narrower.", "Occupations of the d shells' natural orbitals, out of 1 for each spin, with U = 2.5 eV on Fe and 1.4 eV on Ti: Fe1, majority 1.00 × 3, 0.99 × 2 and minority 0.26, 0.25, 0.11, 0.10 × 2; Fe2, majority 1.00 × 2, 0.99 × 3 and minority 0.24, 0.22, 0.21, 0.14, 0.12; Ti, 0.30, 0.28, 0.19, 0.18 × 2 in both spins."]}, "run_times": {"relaxation_and_ground_state": ["The learned potential PET-OMat, first guess at the structure, which DFT may not use (28 atoms): 10 s on 4 vCPUs (Intel Xeon).", "r²SCAN+U single point, 27 runs: from 19 s (28 atoms, 18 k-points, light settings) to 6.0 min (56 atoms, 72 k-points, spin-polarised) on 4 vCPUs, summing to 30 min.", "r²SCAN+U relaxation (28 atoms, 24 k-points, spin-polarised, 7 steps): 52 s on 4 vCPUs (AMD EPYC 9R45).", "r²SCAN+U relaxation (56 atoms, 12 k-points, spin-polarised, 7 steps): 7 s on one H100 GPU.", "r²SCAN+U single point with band energies, 2 runs (56 atoms, 72 k-points, spin-polarised): 2.0 min (bands at 11 k-points) and 5.8 min (bands at 58 k-points) on 16 vCPUs (Intel Xeon).", "Together these used 4.2 vCPU-hours and 7 s of an H100."]}}